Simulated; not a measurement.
{"formula": "MnAl0.5Mg0.5Ge", "space_group": "P4/nmm", "property": "random alloy", "of": {"alloy": "MnAl1-xMgxGe", "x": 0.5}, "method": {"name": "r²SCAN on a special quasirandom cell of 60 atoms, at 0 K and without the entropy of mixing", "program": "The DFT code, and icet 4.0 for the arrangement", "known_error": "We have no test on such alloys, and in our tests on eight alloys of two metals, the mixing energy missed the measured or fitted one by 17 meV per atom on average, and by 48 in Cu–Au."}, "notes": ["In our tests on metals, r²SCAN made strong magnets' moments 14% too large on average, and gave moments to many that have no magnetic order, which can also shift a mixing energy.", "The distances are means over each shared site's 9 nearest atoms."], "values": {"mixing_energy_meV_per_atom": 41.3, "interaction_parameter_eV_per_shared_site": 0.495, "formation_energy_eV_per_atom": -0.208, "net_spin_moment_μB_per_atom": 0.0, "mean_sizes_of_spin_moments_in_atomic_spheres_μB": {"Mn": 3.43}, "density_g_per_cm3": 5.1, "volume_Å3_per_atom": 16.63, "volume_above_vegards_law_percent": 2.9, "mean_nearest_neighbour_distances_Å": {"Mn–Al": 2.77, "Mn–Mg": 2.91, "Al–Ge": 2.79, "Mg–Ge": 2.82}}, "structure": {"origin_choice": 2, "cell": {"a": 3.988, "c": 6.274}, "sites": [["Mn", "2a", 0.75, 0.25, 0], [{"Al": 0.5, "Mg": 0.5}, "2c", 0.25, 0.25, 0.322], ["Ge", "2c", 0.25, 0.25, 0.7406]], "relaxed_in": "r²SCAN", "starting_structure": "one between the relaxed MnAlGe and MgMnGe, both begun in the structure of MnAlGe, which is a measured one from the Crystallography Open Database"}, "ground_state": {"method": "r²SCAN", "program": "dft", "energy_above_hull_meV_per_atom": 51}, "notes_on_the_results": {"notes": ["Among measured and predicted phases the hull is of MgMnGe (P4/nmm), MnAl (P4/mmm) and Ge, and lies 10 meV per atom below the end members in this structure, from which the mixing energy is taken.", "The mixing energy takes the end members on the cell's own k-points, and would be 41.4 meV per atom with them on their usual meshes. In our tests on small cells of metals, the k-points left errors of up to 4 meV per atom in the mixing energy.", "The cell's spins were started in the antiferromagnetic order that was found for MgMnGe. Another cell, which was started in MnAlGe's order, gave a mixing energy of 51.7 meV per atom, at x = 0.5. No other start was tried, so a lower state may exist, and a real alloy's spins may be disordered. The mixing energy is taken from each end member's own lowest state, which for MnAlGe is ferromagnetic.", "The structure is the supercell's average, in MnAlGe's symmetry, and the atoms lie up to 0.14 Å from its sites. A learned potential took the relaxation's first steps, and DFT finished it.", "The formation energy is relative to antiferromagnetic δ-Mn (lower in r²SCAN than its usual form), fcc Al, hcp Mg and diamond Ge."]}, "run_times": {"this_property": ["r²SCAN single point, 19 runs: from 5 s (6 atoms, 490 k-points, light settings) to 50 s (12 atoms, 256 k-points, spin-polarised, light settings) on 4 vCPUs, summing to 5.6 min.", "r²SCAN single point, 6 runs (spin-polarised): from 6 s (12 atoms, 245 k-points, light settings) to 16 s (24 atoms, 324 k-points) on 16 vCPUs, summing to 59 s.", "r²SCAN relaxation, 2 runs (spin-polarised, 7 steps): 14 s (6 atoms, 400 k-points) and 32 s (12 atoms, 196 k-points) on 4 vCPUs (Intel Xeon).", "r²SCAN relaxation, 2 runs (spin-polarised): 4 s (24 atoms, 98 k-points, 5 steps) and 5 s (12 atoms, 224 k-points, 7 steps) on one H100 GPU.", "r²SCAN relaxation (12 atoms, 200 k-points, spin-polarised, 7 steps): 10 s on 16 vCPUs (AMD EPYC).", "r²SCAN single point with band energies (6 atoms, 1,296 k-points, bands at 233 k-points, spin-polarised): 15 s on 4 vCPUs (AMD EPYC 9R45).", "The learned potential PET-OMat, first guess at the structure, which DFT may not use (6 atoms): 10 s on 4 vCPUs (AMD EPYC).", "r²SCAN single point, 15 runs (spin-polarised): from 9 s (6 atoms, 100 k-points) to 2.3 min (6 atoms, 960 k-points) on 4 vCPUs (Intel Xeon), summing to 9.7 min.", "r²SCAN single point, 6 runs (spin-polarised): from 5 s (12 atoms, 200 k-points, light settings) to 5.4 min (60 atoms, 96 k-points) on 16 vCPUs (AMD EPYC), summing to 10 min.", "r²SCAN relaxation, 4 runs (spin-polarised): from 12 s (6 atoms, 384 k-points, 10 steps) to 5.9 min (60 atoms, 48 k-points, 5 steps) on 16 vCPUs (AMD EPYC), summing to 12 min.", "r²SCAN relaxation (6 atoms, 150 k-points, spin-polarised, 6 steps): 18 s on 4 vCPUs (Intel Xeon).", "r²SCAN single point with band energies, 2 runs (6 atoms, 810 k-points, spin-polarised): 12 s (bands at 193 k-points) and 12 s (bands at 613 k-points) on 16 vCPUs (AMD EPYC).", "r²SCAN single point with band energies (6 atoms, 810 k-points, bands at 13 k-points, spin-polarised): 23 s on 4 vCPUs (Intel Xeon).", "The learned potential PET-OMat, relaxations of the shaken end members, with the choice of their supercell (60 atoms): 31 s on 4 vCPUs (AMD EPYC).", "icet and the learned potential PET-OMat, search for a special quasirandom structure, and its relaxation to start DFT from (60 atoms): 33 s on 4 vCPUs (AMD EPYC).", "Together these used 7.7 vCPU-hours and 9 s of an H100.", "Its runs, timed or not, include those on its pure end members."]}}